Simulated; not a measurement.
{"formula": "ScMn6GaGe5", "space_group": "P-6m2", "property": "magnetic moments under pressure", "method": {"name": "r²SCAN, from cells of slightly less and more volume with the shape and atoms relaxed, at 0 K", "program": "dft", "known_error": "In our tests of r²SCAN on three strongly magnetic metals, the net moment's fall with pressure was within 12% of the measured one in two of them, but three times too small in YFe₂, and in 29 crystals whose d ln m/d ln V was 1 or more, another meta-GGA found no magnetic order in half, and typically differed by a factor of two in the rest."}, "notes": ["r²SCAN can give V, Cr or Mn moments that are too large, or that the real metal lacks, and may then make it far too soft. In one test, on ten metals in which a third or more of the atoms were of those elements and had at least 1 μB, three bulk moduli were 24 to 43% below the measured ones, and the rest within 18%.", "The remaining notes are on the crystal's structure and ground state.", "r²SCAN can give a metal moments that are too large, or that the real one lacks, and can choose the wrong order."], "structure": {"cell": {"a": 5.128, "c": 8.17}, "sites": [["Sc", "1a", 0, 0, 0], ["Mn", "6n", 0.5004, 0.4996, 0.2476], ["Ga", "1d", "1/3", "2/3", 0.5], ["Ge", "1c", "1/3", "2/3", 0], ["Ge", "1e", "2/3", "1/3", 0], ["Ge", "1f", "2/3", "1/3", 0.5], ["Ge", "2g", 0, 0, 0.3377]], "relaxed_in": "r²SCAN", "starting_structure": "a calculated one from the Materials Project"}, "values": {"log_moment_slope_with_log_volume": 1.0, "hydrostatic_bulk_modulus_GPa": 130}, "ground_state": {"method": "r²SCAN", "program": "dft", "energy_above_hull_meV_per_atom": 19, "magnetic_order": "antiferromagnetic"}, "notes_on_the_results": {"notes": ["With 2% less and more volume (steps of 0.02 in ln V), and the shape and atoms relaxed, in the same magnetic order, the pressure changes by +2.74 and −2.47 GPa, which is a bulk modulus of 130 GPa. Each 1% of volume changes a by 0.35% and c by 0.31%.", "The integral of the spin density's size, which is 1.34 μB per atom, changes by −1.99% when squeezed and by +2.02% when stretched, so d ln m/d ln V is 1.00."]}, "run_times": {"this_property": ["r²SCAN relaxation in a fixed cell, 5 runs (26 atoms, 300 k-points, spin-polarised): from 45 s (2 steps) to 3.0 min (3 steps) on 16 vCPUs, summing to 10 min."]}}